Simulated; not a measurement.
{"formula": "FeS2O6", "space_group": "P-1", "property": "electric field gradients and quadrupole couplings", "method": {"name": "r²SCAN+U (U = 2.5 eV on Fe)", "program": "dft", "known_error": "In our tests on 74 crystals, none a known magnet or with a U, 83 quadrupole couplings lay typically 10% from the measured ones, but small ones can be far off, and in four salts with nearly degenerate d orbitals Fe's Mössbauer splittings were mostly 1.6 to 3 times too large."}, "notes": ["The gradients are for atoms at rest. Vzz is the tensor's principal value of largest size. A coupling is the size of eQVzz/h, for the isotope's tabulated quadrupole moment Q (Stone, IAEA, INDC(NDS)-0833, 2021). A site's number counts its element's sites in the structure's order.", "The gradients are those of the magnetic state, whose order, uneven filling of the orbitals or slight distortion can give a site a gradient or an asymmetry that the structure's symmetry forbids. Where it makes a site's atoms differ, the largest is given. An NQR line leaves out the hyperfine field of that order, which would split it.", "The remaining notes are on the crystal's structure and ground state.", "In our tests on oxides, the gap in r²SCAN with a U missed measured ones by 0.5 eV on average, and was about as often too wide as too narrow.", "r²SCAN+U can choose the wrong magnetic order, or give one to a crystal that really has none."], "caution": "Some of these results are doubtful; see the notes after them.", "structure": {"cell": {"a": 6.4, "b": 6.517, "c": 6.79, "alpha": 94.1, "beta": 113.14, "gamma": 90.17}, "sites": [["Fe", "2i", 0.1126, 0.3531, 0.2089], ["S", "2i", 0.0712, 0.8602, 0.2977], ["S", "2i", 0.3385, 0.6282, 0.6704], ["O", "2i", 0.0383, 0.6727, 0.144], ["O", "2i", 0.1678, 0.0292, 0.2264], ["O", "2i", 0.2036, 0.7051, 0.7891], ["O", "2i", 0.2457, 0.4326, 0.5461], ["O", "2i", 0.3372, 0.7906, 0.5126], ["O", "2i", 0.4228, 0.3817, 0.1864]], "relaxed_in": "r²SCAN+U (U = 2.5 eV on Fe)", "starting_structure": "a calculated one from the Alexandria database"}, "values": {"sites": {"Fe": {"Vzz_1e21_V_per_m2": 17.8, "asymmetry": 0.02}, "S1": {"Vzz_1e21_V_per_m2": -21.1, "asymmetry": 0.53, "isotope": "33S", "quadrupole_coupling_size_MHz": 35.4, "highest_NQR_line_MHz": 18.5}, "S2": {"Vzz_1e21_V_per_m2": 4.18, "asymmetry": 0.19, "isotope": "33S", "quadrupole_coupling_size_MHz": 7.02, "highest_NQR_line_MHz": 3.53}, "O1": {"Vzz_1e21_V_per_m2": 11.9, "asymmetry": 0.62, "Vzz_axis": "towards a neighbouring S", "isotope": "17O", "quadrupole_coupling_size_MHz": 7.36, "highest_NQR_line_MHz": 2.07}, "O2": {"Vzz_1e21_V_per_m2": 11.1, "asymmetry": 0.45, "Vzz_axis": "towards a neighbouring S", "isotope": "17O", "quadrupole_coupling_size_MHz": 6.86, "highest_NQR_line_MHz": 1.98}, "O3": {"Vzz_1e21_V_per_m2": 14.0, "asymmetry": 0.02, "Vzz_axis": "towards a neighbouring S", "isotope": "17O", "quadrupole_coupling_size_MHz": 8.67, "highest_NQR_line_MHz": 2.6}, "O4": {"Vzz_1e21_V_per_m2": 13.6, "asymmetry": 0.18, "Vzz_axis": "towards a neighbouring S", "isotope": "17O", "quadrupole_coupling_size_MHz": 8.39, "highest_NQR_line_MHz": 2.5}, "O5": {"Vzz_1e21_V_per_m2": 14.9, "asymmetry": 0.85, "Vzz_axis": "at 22° to its shortest bond (to S)", "isotope": "17O", "quadrupole_coupling_size_MHz": 9.23, "highest_NQR_line_MHz": 2.5}, "O6": {"Vzz_1e21_V_per_m2": 13.9, "asymmetry": 0.21, "Vzz_axis": "towards a neighbouring S", "isotope": "17O", "quadrupole_coupling_size_MHz": 8.6, "highest_NQR_line_MHz": 2.56}}}, "ground_state": {"method": "r²SCAN+U", "program": "dft", "energy_above_hull_meV_per_atom": 71, "magnetic_order": "antiferromagnetic"}, "notes_on_the_results": {"notes": ["By Löwdin's projections, O3's p orbital along the axis of Vzz holds 1.47 electrons, and the two across it 1.79 each on average; O5's p orbital along the axis of Vzz holds 1.37 electrons, and the two across it 1.76 each on average; O6's p orbital along the axis of Vzz holds 1.46 electrons, and the two across it 1.79 each on average. These counts move charge from anions to cations, so they compare only between sites with like neighbours, and to about 0.03 electron. In our tests such counts followed large changes of a gradient, but not always those of about 10%.", "Where the asymmetry is near 1, Vzz's sign and axis say little.", "The remaining notes are on the crystal's structure and ground state.", "The electrons with a U may settle in several states, and this is the lowest that a search found in this cell."]}, "run_times": {"this_property": ["r²SCAN+U single point with electric field gradients (36 atoms, 80 k-points, spin-polarised): 38 s on 16 vCPUs (AMD EPYC).", "r²SCAN+U single point (36 atoms, 80 k-points, spin-polarised): 81 s on 16 vCPUs (AMD EPYC).", "Together these used 32 vCPU-minutes."]}}